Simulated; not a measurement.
{"formula": "C17H15N3S2", "space_group": "P-1", "property": "refractive index and optical absorption", "method": {"name": "r²SCAN+rVV10 by independent particles, moved to HSE06's gap, without excitons, local fields, phonons or spin–orbit coupling", "program": "dft", "known_error": "In our tests on three crystals of molecules or rare-gas atoms the refractive index was 6 to 9% too high, partly because their relaxed cells are denser than the measured ones."}, "notes": ["Local fields, which are strong in a molecule or a molecular ion, would lower the index most along its bonds, and can halve the birefringence.", "The onsets rest on HSE06's gap, which is too narrow in such crystals, and leave out excitons, which lower a real edge and so take back much of that error, or reverse it. In our two tests, that gap lay 0.3 and 0.4 eV above the measured edge of absorption.", "Coordinates of k are in the reciprocal axes of the conventional cell.", "The remaining notes are on the crystal's structure and ground state.", "In a crystal of molecules, the gap in r²SCAN+rVV10 was typically 35 to 45% narrower than by G₀W₀ in our tests."], "structure": {"cell": {"a": 5.588, "b": 11.35, "c": 12.001, "alpha": 101.1, "beta": 91.7, "gamma": 99.26}, "sites": [["C", "2i", 0.0386, 0.3601, 0.103], ["C", "2i", 0.0376, 0.7526, 0.8675], ["C", "2i", 0.0636, 0.7502, 0.4988], ["C", "2i", 0.0818, 0.1498, 0.091], ["C", "2i", 0.1209, 0.2177, 0.4417], ["C", "2i", 0.1493, 0.7147, 0.2093], ["C", "2i", 0.2093, 0.8379, 0.2063], ["C", "2i", 0.2378, 0.3749, 0.0373], ["C", "2i", 0.2785, 0.1658, 0.0245], ["C", "2i", 0.3151, 0.6551, 0.2551], ["C", "2i", 0.3182, 0.3035, 0.4023], ["C", "2i", 0.3457, 0.7064, 0.7261], ["C", "2i", 0.3602, 0.2792, 0.9983], ["C", "2i", 0.4013, 0.1064, 0.313], ["C", "2i", 0.3966, 0.1574, 0.7035], ["C", "2i", 0.4365, 0.903, 0.2517], ["C", "2i", 0.4577, 0.2804, 0.702], ["H", "2i", -0.0286, 0.6658, 0.1754], ["H", "2i", 0.0199, 0.0618, 0.1126], ["H", "2i", 0.0564, 0.5652, 0.8681], ["H", "2i", 0.0817, 0.655, 0.4762], ["H", "2i", 0.08, 0.883, 0.1687], ["H", "2i", 0.198, 0.8163, 0.4704], ["H", "2i", 0.2196, 0.107, 0.6703], ["H", "2i", 0.2416, 0.3679, 0.3607], ["H", "2i", 0.296, 0.4634, 0.016], ["H", "2i", 0.2684, 0.5593, 0.2576], ["H", "2i", 0.295, 0.8711, 0.8048], ["H", "2i", 0.3257, 0.3257, 0.6671], ["H", "2i", 0.3706, 0.0896, 0.9939], ["H", "2i", 0.439, 0.3568, 0.4743], ["H", "2i", 0.5159, 0.292, 0.9477], ["N", "2i", 0.2338, 0.7793, 0.8014], ["N", "2i", 0.4587, 0.2316, 0.3222], ["N", "2i", 0.4936, 0.9721, 0.7494], ["S", "2i", 0.1669, 0.067, 0.4012], ["S", "2i", 0.2693, 0.5555, 0.6848]], "relaxed_in": "r²SCAN+rVV10", "starting_structure": "a measured one from the Crystallography Open Database"}, "values": {"refractive_index_at_long_wavelengths": 1.89, "electronic_permittivity": 3.58, "refractive_index_at_589_nm": 1.96, "refractive_index_at_589_nm_by_polarisation": {"at 34° from c": 1.68, "at 50° from a": 2.05, "at 37° from b": 2.13}, "birefringence_at_long_wavelengths": 0.379, "birefringence_at_589_nm": 0.444, "abbe_number": 16, "onset_of_direct_absorption_at_1_per_μm_eV": 3.78, "onset_above_band_gap_eV": 0.01, "onset_of_direct_absorption_at_10_per_μm_eV": 3.87, "direct_absorption_at_589_nm_per_μm": 0, "efficiency_of_an_ideal_solar_cell_0.5_μm_thick_by_direct_absorption_percent": 0.3}, "ground_state": {"method": "r²SCAN+rVV10", "program": "dft", "energy_above_hull_meV_per_atom": 219, "magnetic_order": "none"}, "notes_on_the_results": {"notes": ["Every transition is moved up by 0.79 eV, which makes the least direct gap 3.78 eV, as in HSE06. That is also its band gap, to within 0.02 eV.", "The transition across r²SCAN+rVV10's least direct gap, at a point near k = (0.07, 0.42, −0.24), is weak: its Kane energy 2|p|²/m is 0.09 eV, as a mean over polarisations. The first transition at that point whose mean Kane energy is 1 eV or more lies 0.77 eV higher. But absorption is strong just above that gap, so the transition across the least direct gap doesn't describe the edge.", "Some polarisation reaches 1 per μm at 3.78 eV, and at 4.33 eV all of them do, a spread of 0.55 eV. The first polarisation lies at 46° from c and the last at 37° from c, 77° apart.", "Up to 11 eV, the mean ε₂, smoothed by 0.1 eV, has peaks of 3.2 at 4.1 eV, 3.9 at 6.1 eV and 1.6 at 8.1 eV."]}, "run_times": {"this_property": ["HSE06 single point with band energies (74 atoms, 12 k-points, bands at 6 k-points): 55 s on 32 vCPUs (Intel Xeon).", "r²SCAN+rVV10 single point with independent-particle optics (74 atoms, 30 k-points, 288 bands, k·p interpolation between the k-points): 51 s on 16 vCPUs (AMD EPYC).", "r²SCAN+rVV10 single point with independent-particle optics (74 atoms, 30 k-points, 1 k-point for the optics, 103 empty bands): 67 s on 16 vCPUs (Intel Xeon).", "Together these used 61 vCPU-minutes."]}}